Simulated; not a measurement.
{"formula": "UOs4B4", "space_group": "I4_1/acd", "property": "altermagnetism and spin splitting", "method": {"name": "r²SCAN", "program": "The DFT code and BoltzTraP2 26.3.1", "known_error": "Its classing of a given order agreed with a second analysis for all 137 antiferromagnets in our tests, and r²SCAN overstated the largest splitting by 40% in the one metal that we set against photoemission (Yang et al., arXiv:2405.12575)."}, "notes": ["The remaining notes are on the crystal's structure and ground state.", "A real form can lie above another if it is made at high pressure or temperature. DFT can also misrank two forms, as r²SCAN puts rutile above anatase, and hcp Co above bcc.", "A partly filled 5f shell has several states in r²SCAN, and a calculation can end in one that is up to 0.1 eV per atom above the lowest, with another gap and another ranking of the magnetic orders. In our tests, r²SCAN's volumes for metals with moments on uranium ran from 4% too small to 7% too large.", "The moments on uranium are the spins alone, without the orbital moment, which opposes the spin and is usually as large or larger. The real moments on uranium, and their order, may be quite different, and in many such metals they vanish.", "DFT can miss strong correlation in the 5f bands of uranium, so the real states at the Fermi level may be quite different.", "r²SCAN can give a metal moments that are too large, or that the real one lacks, and can choose the wrong order."], "caution": "The crystal's structure or ground state is in some doubt; see the notes after the results.", "values": {"is_altermagnet": true, "largest_spin_moment_within_a_sphere_μB": 1.68, "wave_type": "d", "mean_splitting_in_the_top_1_eV_of_filled_states_eV": 0.037, "mean_splitting_in_the_bottom_1_eV_of_empty_states_eV": 0.03, "largest_splitting_in_those_filled_states_eV": 0.234, "largest_spin_polarisation_of_a_current_percent": 9, "is_clearly_below_other_sorts_of_order": null, "best_other_order_less_best_altermagnet_meV_per_magnetic_atom": 4.9}, "structure": {"origin_choice": 2, "cell": {"a": 7.524, "c": 15.134}, "sites": [["U", "8b", 0, 0.25, 0.125], ["Os", "32g", 0.1136, 0.1009, 0.4364], ["B", "32g", 0.1451, 0.0821, 0.2931]], "relaxed_in": "r²SCAN", "starting_structure": "a calculated one from the Materials Project"}, "ground_state": {"method": "r²SCAN", "program": "dft", "energy_above_hull_meV_per_atom": 49, "magnetic_order": "antiferromagnetic"}, "notes_on_the_results": {"notes": ["In the calculated order, spins are opposed in all of the U–U pairs at 5.32 Å and in half at 5.34 Å. The real crystal's pattern can be another.", "It is an altermagnet, of d-wave type. No translation or inversion takes one spin's atoms to the other's, but a fourfold screw rotation does. So the two spins' bands are split, with a sign that changes across two surfaces through Γ. Of the orders that were searched, the best that isn't an altermagnet lies 5.1 meV per U higher. The two oppose about the same shares of the near pairs of spins, so a list of orders by those shares may show them as one. An order that alternates from cell to cell is no altermagnet. For each of the 3 distinct ways to double the cell, the one that is most like this order was also run, with no atom moved from this order's own relaxed structure. The lowest of those, which alternates across the (101) planes, lies 4.9 meV per U higher. The energy that is given for the best other order counts the lowest of the doubled cells too.", "The splittings leave out spin–orbit coupling, and are between each band and the same band of the other spin at its k-point. A mean splitting is over a mesh of 251 k-points that is skewed to keep off the planes where symmetry allows no splitting. The largest splitting found in the top 1 eV of the filled states is 0.23 eV, between −0.59 and −0.36 eV from the Fermi level, at a point near k = (0.3, 0.3, 0). Bands are paired in order of energy, which understates a splitting where they cross. By BoltzTraP2, at 300 K and with one relaxation time for both spins, a current is polarised by up to 9%, one way along [1 1 0] and the other way along [1 −1 0]. Here k is in the reciprocal axes of the conventional cell.", "The remaining notes are on the crystal's structure and ground state.", "Another structure of this formula, one built by analogy with a form of ThOs₄B₄, in space group P4_2/n, lies 39 meV per atom below the crystal.", "Spin–orbit coupling takes the ground state's density of states at the Fermi level from 0.14 to 0.27 per eV per atom."]}, "run_times": {"this_property": ["r²SCAN single point with band energies (36 atoms, 200 k-points, bands at 125 k-points, spin-polarised): 3.1 min on 16 vCPUs (Intel Xeon).", "BoltzTraP2, band interpolation and Boltzmann transport for one spin (36 atoms, 16 bands, 110 irreducible k-points): 3 s on 16 vCPUs (AMD EPYC).", "r²SCAN single point, 4 runs (spin-polarised): from 74 s (36 atoms, 128 k-points) to 3.5 min (72 atoms, 64 k-points) on 16 vCPUs (Intel Xeon), summing to 8.7 min.", "Together these used 3.2 vCPU-hours."]}}